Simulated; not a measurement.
{"material": "Cmcm CaAg(010) on P-6m2 MoP(10-11)", "family": "joints between two conductors", "design": {"substrate": "MoP", "film": "CaAg", "fit": 1}, "method": "One abrupt interface between two stoichiometric slabs in vacuum, at 0 K, with the film strained to the substrate. Indices are on the axes of each space group's standard setting. Each crystal was relaxed beforehand in r²SCAN+rVV10 in VASP. The learned potential PET-MAD ranked its faces and endings, and with D3 chose the arrangement, and but for magnetic metals and some other magnets set the film's thinning and inner displacements and each slab's far face, which DFT holds as they are. r²SCAN+rVV10 in our DFT code (PAW, 480 eV, dipole correction) relaxed up to 6 Å on each side of the interface, and the same atoms of each slab alone, for up to three pairs of endings. The values are those of the pair with the highest work of separation less the cost of its two cuts, which is the potential's less what the bare slabs gain in DFT.", "check_against_measurements": {"summary": "The works were compared with published values for 30 pairs. The 6 pairs of solid elements, whose values rest on estimated surface energies, were 0.27 J/m² off (root mean square), but the 24 of a metal on a carbide, nitride or boride, mostly measured as liquid drops and then raised by 28% (the median by which the solid metals' calculated surface energies exceed their liquids' measured surface tensions), were 1.3 J/m² too high on average, and their differences hardly beat predicting none (1.15 against 1.26 J/m²). The work functions of 41 faces, nearly all of elements, were 0.31 eV off, and 0.11 eV too low on average. Works between other compounds, and the distance, are unchecked. About a fifth of the library was added after this comparison: most of its magnets, ordered alloys and semimetals, every crystal of over 24 atoms, and those with Pr, Nd or a noble gas.", "properties": {"work of separation": {"bar": "missed, with an error in a change of 1.18 J/m², against a bar of 0.45 and 1.44 for predicting no change", "least_change_taken_as_resolved": "1.45 J/m²"}, "contact potential": {"bar": "missed, with an error in a change of 0.41 eV, against a bar of 0.30 and 0.82 for predicting no change", "least_change_taken_as_resolved": "0.45 eV"}}}, "warnings": ["Nothing tests how far the two crystals would react in time, or whether this interface could be grown. Other faces, endings or oxygen contents can give very different values."], "substrate": {"formula": "MoP", "space_group": "P-6m2", "lattice_lengths_A": [3.229, 3.229, 3.18], "face": "(10-11)", "cells_in_the_ending": 1, "outer_planes_before_relaxing": "Mo, P at 0.4 Å, Mo at 2.1 Å, P at 2.5 Å", "on_the_relaxed_bare_face": "each element's outermost atom lies at a depth of 0.0 Å for P and 0.0 Å for Mo", "bare_work_function_eV": 4.39}, "film": {"formula": "CaAg", "space_group": "Cmcm", "lattice_lengths_A": [3.979, 11.276, 4.695], "face": "(010)", "cells_in_the_ending": 1, "outer_planes_before_relaxing": "Ca, Ag at 0.8 Å, Ag at 2.4 Å", "on_the_relaxed_bare_face": "each element's outermost atom lies at a depth of 0.0 Å for Ca and 0.8 Å for Ag", "note": "The lattice lengths are the unstrained crystal's, and the bare levels the strained film's.", "bare_work_function_eV": 2.86}, "fit": "3 cells of CaAg(010) on 4 of MoP(10-11), with [001] along [11-2-3], in 54.7 Å² and 84 atoms; the film is strained by +1.1% and −3.5% in the plane and +1.5% along its normal", "values": {"work_of_separation_J_per_m2": 2.12, "shortest_distance_across_A": 2.71, "contact_potential_eV": -1.52}, "standard_errors": {}, "definitions": {"work_of_separation_J_per_m2": "The energy to part the interface into two relaxed slabs, with the film still strained.", "shortest_distance_across_A": "The shortest distance between an atom of the substrate and one of the film.", "contact_potential_eV": "The film's work function less the substrate's, on the bare faces that join."}, "search": ["the learned potential PET-MAD, with D3's dispersion, relaxed 32 placings, and has a work of separation of 2.17 J/m² for this one", "MoP ends, before relaxing and in one cell of its face, in Mo, P at 0.4 Å, Mo at 2.1 Å, P at 2.5 Å", "CaAg ends, before relaxing and in one cell of its face, in Ca, Ag at 0.8 Å, Ag at 2.4 Å"], "other_endings": [], "bonding": "shortest distance across 2.71 Å (Ag–P, the film's atom first); contacts within 1.17 times their covalent radii and 0.7 Å of both atoms' shortest: Ag–P 1.8 per nm² at 2.71 Å, Ca–P 7.3 per nm² at 2.78–3.23 Å, Ca–Mo 11.0 per nm² at 2.93–3.44 Å, Ag–Mo 7.3 per nm² at 3.01–3.33 Å", "structure": {"cell_A": [[-1.615, 4.235, 0.0], [-11.302, -4.235, 0.0], [0.0, 0.0, 40.96]], "symbols": "P Mo P Mo P Mo P Mo P Mo P Mo P Mo P Mo P Mo P Mo P Mo P Mo P Mo P Mo P Mo P Mo P Mo P Mo P Mo P Mo P Mo P Mo P Mo P Mo Ca Ag Ag Ca Ca Ag Ag Ca Ca Ag Ag Ca Ca Ag Ag Ca Ca Ag Ag Ca Ca Ag Ag Ca Ca Ag Ag Ca Ca Ag Ag Ca Ca Ag Ag Ca", "substrate_atoms": 48, "positions_from_the_learned_potential_A": [[-6.46, 1.17, 6.77], [-4.85, -0.62, 7.28], [-6.46, -1.26, 8.91], [-6.46, 1.14, 9.27], [-8.08, 0.54, 11.0], [-6.46, -1.28, 11.36], [-6.46, 2.36, 13.13], [-8.07, 0.55, 13.44], [-6.47, -0.05, 15.2], [-6.47, 2.37, 15.57], [-8.1, 1.72, 17.53], [-9.73, -0.12, 17.51], [-3.23, 1.17, 6.77], [-3.23, 3.62, 7.28], [-4.85, 2.97, 8.91], [-3.23, 1.14, 9.27], [-4.85, 0.54, 11.0], [-4.84, 2.96, 11.36], [-3.23, 2.34, 13.1], [-4.85, 0.55, 13.44], [-3.23, -0.1, 15.17], [-3.22, 2.33, 15.52], [-4.83, 1.65, 17.54], [-6.52, -0.1, 17.51], [-11.3, -3.06, 6.77], [-11.3, -0.62, 7.28], [-1.62, 2.97, 8.91], [-11.3, -3.1, 9.27], [-1.62, 0.54, 11.0], [-1.62, 2.96, 11.36], [-11.3, -1.89, 13.09], [-1.61, 0.53, 13.43], [-1.61, 4.12, 15.15], [-11.28, -1.92, 15.5], [-1.57, 1.64, 17.32], [-3.15, -0.15, 17.47], [-9.69, 1.17, 6.77], [-8.08, -0.62, 7.28], [-9.69, -1.26, 8.91], [-9.69, 1.14, 9.27], [-11.3, 0.54, 11.0], [-9.69, -1.28, 11.36], [-8.07, -1.87, 13.12], [-11.29, 0.54, 13.43], [-9.68, -0.07, 15.19], [-8.08, -1.88, 15.55], [-9.74, -2.55, 17.4], [-1.57, 4.03, 17.46], [-1.72, 3.04, 34.19], [-10.34, -2.61, 33.4], [-11.14, -0.49, 31.74], [-0.92, 0.92, 30.97], [-11.14, -0.49, 28.55], [-0.92, 0.92, 27.76], [-9.26, 0.22, 26.07], [-10.34, -2.61, 25.29], [-1.76, 3.08, 22.85], [-10.26, -2.57, 22.17], [-11.1, -0.37, 20.17], [-8.35, -1.92, 19.73], [-5.49, 1.63, 34.19], [-2.8, 0.22, 33.4], [-3.61, 2.33, 31.74], [-4.69, -0.49, 30.97], [-3.61, 2.34, 28.55], [-4.69, -0.49, 27.76], [-1.72, 3.04, 26.07], [-2.8, 0.22, 25.29], [-5.45, 1.6, 22.84], [-2.81, 0.23, 22.05], [-3.54, 2.46, 19.81], [-0.88, 1.15, 19.95], [-9.26, 0.22, 34.19], [-6.57, -1.19, 33.4], [-7.37, 0.92, 31.74], [-8.45, -1.9, 30.97], [-7.38, 0.92, 28.55], [-8.45, -1.9, 27.76], [-5.49, 1.63, 26.07], [-6.57, -1.19, 25.29], [-9.25, 0.2, 22.88], [-6.56, -1.28, 22.18], [-7.39, 0.79, 20.28], [-4.72, -0.69, 19.87]], "relaxed_positions_A": [[-6.46, 1.17, 6.77], [-4.85, -0.62, 7.28], [-6.46, -1.26, 8.91], [-6.46, 1.14, 9.27], [-8.08, 0.54, 11.0], [-6.46, -1.28, 11.36], [-6.47, 2.38, 13.14], [-8.08, 0.56, 13.45], [-6.47, -0.02, 15.21], [-6.48, 2.41, 15.58], [-8.12, 1.78, 17.58], [-9.73, -0.05, 17.54], [-3.23, 1.17, 6.77], [-3.23, 3.62, 7.28], [-4.85, 2.97, 8.91], [-3.23, 1.14, 9.27], [-4.85, 0.54, 11.0], [-4.84, 2.96, 11.36], [-3.23, 2.37, 13.12], [-4.86, 0.56, 13.44], [-3.24, -0.05, 15.17], [-3.24, 2.37, 15.54], [-4.84, 1.72, 17.58], [-6.54, -0.03, 17.54], [-11.3, -3.06, 6.77], [-11.3, -0.62, 7.28], [-1.62, 2.97, 8.91], [-11.3, -3.1, 9.27], [-1.62, 0.54, 11.0], [-1.62, 2.96, 11.36], [-11.3, -1.87, 13.1], [-1.62, 0.55, 13.43], [-1.61, 4.15, 15.15], [-11.28, -1.88, 15.52], [-1.58, 1.73, 17.4], [-3.15, -0.08, 17.48], [-9.69, 1.17, 6.77], [-8.08, -0.62, 7.28], [-9.69, -1.26, 8.91], [-9.69, 1.14, 9.27], [-11.3, 0.54, 11.0], [-9.69, -1.28, 11.36], [-8.07, -1.86, 13.13], [-11.3, 0.55, 13.44], [-9.69, -0.04, 15.2], [-8.09, -1.84, 15.56], [-9.75, -2.49, 17.47], [-1.59, 4.12, 17.47], [-1.69, 3.01, 34.28], [-10.31, -2.63, 33.49], [-11.11, -0.52, 31.83], [-0.89, 0.89, 31.06], [-11.11, -0.52, 28.63], [-0.89, 0.9, 27.85], [-9.23, 0.19, 26.16], [-10.3, -2.63, 25.37], [-1.74, 3.05, 22.88], [-10.23, -2.57, 22.23], [-11.05, -0.38, 20.23], [-8.32, -1.92, 19.78], [-5.46, 1.6, 34.28], [-2.77, 0.19, 33.49], [-3.57, 2.31, 31.83], [-4.65, -0.52, 31.06], [-3.58, 2.31, 28.63], [-4.65, -0.52, 27.85], [-1.69, 3.01, 26.16], [-2.77, 0.19, 25.37], [-5.39, 1.57, 22.88], [-2.78, 0.2, 22.04], [-3.47, 2.44, 19.81], [-0.82, 1.14, 20.0], [-9.23, 0.19, 34.28], [-6.54, -1.22, 33.49], [-7.34, 0.89, 31.83], [-8.42, -1.93, 31.06], [-7.34, 0.9, 28.63], [-8.42, -1.93, 27.85], [-5.46, 1.6, 26.16], [-6.54, -1.22, 25.37], [-9.22, 0.18, 22.93], [-6.52, -1.29, 22.25], [-7.35, 0.75, 20.37], [-4.69, -0.79, 19.87]], "largest_force_eV_per_A": 0.021}, "run_times": ["structure search with the learned potential PET-MAD and D3 (84 atoms): 129 s on 16 vCPUs (AMD EPYC).", "r²SCAN+rVV10 relaxation of a slab in our DFT code, 2 runs (48 to 84 atoms): 56 to 157 s each on 16 vCPUs (AMD EPYC).", "r²SCAN+rVV10 single point of a slab in our DFT code, 2 runs (48 to 84 atoms): 50 to 253 s each on 16 vCPUs (AMD EPYC, Intel Xeon).", "r²SCAN+rVV10 relaxation of a slab in our DFT code (36 atoms): 163 s on 16 vCPUs (AMD EPYC).", "r²SCAN+rVV10 single point of a slab in our DFT code (36 atoms): 225 s on 16 vCPUs (Intel Xeon)."]}